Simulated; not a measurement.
{"material": "amorphous Hf₀.₉La₀.₁O₁.₉₅ on 4H-SiC", "family": "amorphous insulators on GaN and silicon carbide", "design": {"channel": "4H-SiC", "host": "Hf", "guest": "La", "share": 0.1, "nitrogen": 0}, "what": "one cell of amorphous Hf₀.₉La₀.₁O₁.₉₅", "formula": "Hf32La4O70", "method": "Quenched from the melt with the learned potential PET-MAD, which also gave the vibrations, and relaxed with its cell in r²SCAN (our DFT code). The gap with vibrations is from one snapshot, so its difference from the gap at rest is noisy. A gap is at Γ. It passes over one filled level for every 20 anions, and up to as many empty ones that are spread over fewer than ten atoms. The optical permittivity is from r²SCAN in VASP.", "check_against_measurements": {"summary": "Barriers for holes were compared with 18 photoemission values from three groups, mostly of simple oxides on GaN. A change of insulator within one group's values was 0.63 eV off, against 1.03 eV for predicting no change, but among the metal oxides alone it was hardly better than predicting no change. Barriers for electrons failed the same check (1.6 eV off, no better than no change), and oxynitrides, the interface's own dipole and the other properties are unchecked.", "properties": {"barrier for holes": {"bar": "missed, with an error in a change of 0.63 eV, where 0.5 was allowed and predicting no change gives 1.03", "least_change_taken_as_resolved": "0.65 eV"}}, "failed": {"barrier for electrons": "an error in a change of 1.63 eV, against a bar of 0.50 and 1.60 for predicting no change"}}, "known_limit": "Against 12 measured cases on GaN and SiC, ten of this method's conduction edges were within about 0.8 eV, as often high as low. MgO's was about 3 eV too low, and that of an oxide of Al and Ti 1.5 eV too high. So a change in the barrier for electrons between insulators was no better than predicting none.", "caveats": ["By our own rule, a cell is partly crystallised if its cations' strongest Bragg peak is over half a perfect crystal's. Glassy ones have 0.15 to 0.4 of it, and some lie between.", "The hybrid's gaps of these glasses can miss those of real films by about 2 eV either way. Silica's is 9.9 eV against a measured 8.9 (Afanas'ev and Stesmans, 2000), and MgO's barriers on GaN are 2.3 eV for holes and 0.1 for electrons, against a measured 1.2 and 2.8 (Supardan and colleagues, 2019)."], "quench_ps": 13.8, "partly_crystallised": false, "density_g_cm3": 8.578, "optical_permittivity_zz": 4.169, "gap_ev": {"r2scan": 4.377, "hse06": 5.453, "dielectric_dependent_pbe0": 6.115, "dielectric_dependent_pbe0_with_vibrations": 5.936}, "cations": {"Hf": {"anions_around": 6.312, "median_bond_angstrom": 2.097}, "La": {"anions_around": 8.0, "median_bond_angstrom": 2.553}}, "largest_force_left_ev_angstrom": 0.019, "structure_from_learned_potential": {"lattice_angstrom": [[11.27, 0.0, 0.0], [0.0, 11.27, 0.0], [0.0, 0.0, 11.27]], "sites_fractional": [["Hf", 0.7565, 0.3214, 0.8842], ["Hf", 0.7717, 0.9588, 0.8839], ["Hf", 0.4442, 0.813, 0.8589], ["O", 0.6083, 0.9215, 0.5078], ["O", 0.2946, 0.4452, 0.0049], ["La", 0.4977, 0.5176, 0.4142], ["O", 0.1221, 0.0793, 0.266], ["Hf", 0.4625, 0.2267, 0.2935], ["O", 0.4681, 0.7197, 0.3602], ["O", 0.0588, 0.7977, 0.8027], ["O", 0.3186, 0.0989, 0.6615], ["O", 0.8934, 0.5009, 0.4062], ["O", 0.6882, 0.3608, 0.7341], ["La", 0.0112, 0.4196, 0.0658], ["O", 0.1603, 0.3351, 0.2021], ["O", 0.7384, 0.3251, 0.2232], ["O", 0.4993, 0.6877, 0.6982], ["O", 0.588, 0.3083, 0.3968], ["O", 0.4216, 0.1285, 0.4332], ["Hf", 0.6381, 0.8008, 0.6589], ["O", 0.1032, 0.012, 0.5001], ["Hf", 0.9782, 0.0963, 0.374], ["O", 0.8678, 0.0115, 0.4858], ["O", 0.1719, 0.7449, 0.9988], ["O", 0.7759, 0.4921, 0.9531], ["La", 0.1452, 0.4036, 0.4121], ["Hf", 0.8221, 0.5857, 0.572], ["Hf", 0.3283, 0.0728, 0.845], ["O", 0.2873, 0.8873, 0.8372], ["Hf", 0.1184, 0.913, 0.9322], ["Hf", 0.4927, 0.6965, 0.1631], ["O", 0.8995, 0.7144, 0.4743], ["O", 0.8703, 0.0583, 0.2306], ["O", 0.1397, 0.0527, 0.8156], ["O", 0.778, 0.132, 0.8192], ["O", 0.9323, 0.3387, 0.8382], ["Hf", 0.4589, 0.9879, 0.1059], ["O", 0.3744, 0.2631, 0.1281], ["O", 0.3483, 0.661, 0.8627], ["Hf", 0.9952, 0.1662, 0.8659], ["Hf", 0.4109, 0.5374, 0.7376], ["O", 0.5723, 0.1236, 0.1805], ["O", 0.0577, 0.9077, 0.1051], ["O", 0.6412, 0.8148, 0.8601], ["Hf", 0.6817, 0.4823, 0.1194], ["Hf", 0.8835, 0.8903, 0.1377], ["O", 0.1417, 0.2626, 0.7849], ["Hf", 0.7936, 0.3526, 0.3918], ["O", 0.2032, 0.2002, 0.4556], ["O", 0.6242, 0.6446, 0.0393], ["Hf", 0.8515, 0.6482, 0.301], ["O", 0.9698, 0.7351, 0.2048], ["O", 0.0814, 0.3343, 0.5859], ["O", 0.496, 0.4936, 0.1638], ["O", 0.7785, 0.9214, 0.7003], ["Hf", 0.7445, 0.6685, 0.9085], ["Hf", 0.7475, 0.1598, 0.1405], ["O", 0.3228, 0.6513, 0.1814], ["O", 0.5044, 0.4707, 0.8622], ["O", 0.2268, 0.5207, 0.7255], ["O", 0.4313, 0.8138, 0.0417], ["O", 0.3613, 0.3751, 0.3279], ["O", 0.5483, 0.8712, 0.2161], ["Hf", 0.6271, 0.8124, 0.3713], ["O", 0.6024, 0.1372, 0.6287], ["Hf", 0.2865, 0.7466, 0.4484], ["Hf", 0.1707, 0.6624, 0.838], ["O", 0.8523, 0.2284, 0.0186], ["O", 0.4811, 0.006, 0.9299], ["O", 0.8409, 0.7948, 0.982], ["O", 0.7788, 0.2433, 0.53], ["O", 0.8514, 0.5254, 0.1672], ["Hf", 0.149, 0.7341, 0.1731], ["O", 0.348, 0.0645, 0.2329], ["Hf", 0.2074, 0.17, 0.1352], ["Hf", 0.6073, 0.3132, 0.5908], ["O", 0.1266, 0.5544, 0.1961], ["Hf", 0.2558, 0.0367, 0.3911], ["O", 0.3977, 0.2322, 0.8647], ["Hf", 0.1437, 0.1664, 0.6275], ["O", 0.2897, 0.5703, 0.4395], ["O", 0.7588, 0.6677, 0.7269], ["O", 0.7815, 0.824, 0.2777], ["Hf", 0.2961, 0.4671, 0.1747], ["O", 0.0855, 0.2095, 0.0155], ["O", 0.6661, 0.6169, 0.2741], ["Hf", 0.4678, 0.0268, 0.5773], ["O", 0.2023, 0.8306, 0.3181], ["O", 0.4653, 0.4241, 0.6045], ["O", 0.2663, 0.0365, 0.0186], ["O", 0.6679, 0.6995, 0.5105], ["O", 0.968, 0.1252, 0.6771], ["O", 0.7367, 0.9957, 0.0548], ["O", 0.3546, 0.9146, 0.4844], ["Hf", 0.0694, 0.4243, 0.7431], ["O", 0.0667, 0.5339, 0.8993], ["O", 0.6276, 0.3232, 0.0197], ["Hf", 0.7962, 0.0939, 0.6258], ["O", 0.7005, 0.4612, 0.5148], ["O", 0.4979, 0.9146, 0.7118], ["O", 0.9625, 0.5384, 0.6595], ["La", 0.007, 0.8484, 0.6003], ["O", 0.9506, 0.2662, 0.3638], ["O", 0.9446, 0.9924, 0.917], ["Hf", 0.4444, 0.3504, 0.9759], ["O", 0.1793, 0.7533, 0.5824]]}, "structure_after_r2scan": {"lattice_angstrom": [[11.051, 0.021, -0.093], [0.021, 11.222, -0.233], [-0.093, -0.233, 11.537]], "sites_fractional": [["Hf", 0.749, 0.3193, 0.8835], ["Hf", 0.7684, 0.9626, 0.8796], ["Hf", 0.4469, 0.8115, 0.8569], ["O", 0.6128, 0.9211, 0.5156], ["O", 0.2795, 0.446, 0.0293], ["La", 0.5091, 0.5169, 0.4158], ["O", 0.122, 0.0887, 0.2696], ["Hf", 0.4662, 0.2198, 0.2977], ["O", 0.4692, 0.7161, 0.3653], ["O", 0.0622, 0.7975, 0.7948], ["O", 0.3198, 0.0966, 0.6695], ["O", 0.8915, 0.499, 0.4023], ["O", 0.679, 0.3639, 0.7378], ["La", 0.0223, 0.4258, 0.0595], ["O", 0.1588, 0.3418, 0.2132], ["O", 0.748, 0.3287, 0.2253], ["O", 0.5042, 0.6798, 0.707], ["O", 0.5985, 0.3046, 0.3967], ["O", 0.4327, 0.1237, 0.437], ["Hf", 0.6385, 0.7962, 0.6601], ["O", 0.1036, 0.0158, 0.4946], ["Hf", 0.9727, 0.087, 0.3712], ["O", 0.8638, 0.0058, 0.4826], ["O", 0.1692, 0.7482, 0.9934], ["O", 0.7767, 0.4903, 0.9542], ["La", 0.1422, 0.3913, 0.4198], ["Hf", 0.8267, 0.5887, 0.5689], ["Hf", 0.33, 0.0726, 0.8485], ["O", 0.2873, 0.8853, 0.8381], ["Hf", 0.1161, 0.9144, 0.931], ["Hf", 0.4953, 0.7014, 0.1592], ["O", 0.9005, 0.7176, 0.4741], ["O", 0.864, 0.0604, 0.2273], ["O", 0.1428, 0.0541, 0.8259], ["O", 0.7701, 0.1314, 0.8162], ["O", 0.9257, 0.3361, 0.8318], ["Hf", 0.4575, 0.9897, 0.1026], ["O", 0.3775, 0.2542, 0.1319], ["O", 0.349, 0.6589, 0.8623], ["Hf", 0.9952, 0.1672, 0.8656], ["Hf", 0.4131, 0.5303, 0.7426], ["O", 0.576, 0.123, 0.1793], ["O", 0.0501, 0.9112, 0.1001], ["O", 0.6443, 0.8134, 0.8583], ["Hf", 0.6874, 0.4852, 0.1197], ["Hf", 0.8736, 0.8889, 0.1377], ["O", 0.14, 0.2622, 0.7826], ["Hf", 0.7938, 0.3465, 0.3969], ["O", 0.2173, 0.2015, 0.467], ["O", 0.6293, 0.6453, 0.0409], ["Hf", 0.8557, 0.65, 0.3017], ["O", 0.9689, 0.7478, 0.213], ["O", 0.0697, 0.3254, 0.5877], ["O", 0.4917, 0.5004, 0.1633], ["O", 0.7807, 0.9168, 0.7], ["Hf", 0.7457, 0.6652, 0.9063], ["Hf", 0.7479, 0.1667, 0.1327], ["O", 0.3207, 0.6715, 0.1783], ["O", 0.4951, 0.4634, 0.8717], ["O", 0.2267, 0.5135, 0.7257], ["O", 0.4437, 0.8147, 0.036], ["O", 0.3717, 0.3708, 0.3296], ["O", 0.5364, 0.8728, 0.2272], ["Hf", 0.6256, 0.8145, 0.3764], ["O", 0.6011, 0.1379, 0.6325], ["Hf", 0.2857, 0.7467, 0.4242], ["Hf", 0.1687, 0.6601, 0.8376], ["O", 0.8538, 0.2281, 0.0112], ["O", 0.4859, 0.0062, 0.931], ["O", 0.8446, 0.7899, 0.9822], ["O", 0.7805, 0.2404, 0.5368], ["O", 0.8583, 0.5305, 0.1643], ["Hf", 0.1445, 0.7473, 0.1639], ["O", 0.3498, 0.0664, 0.237], ["Hf", 0.2081, 0.1734, 0.1394], ["Hf", 0.6085, 0.3111, 0.5919], ["O", 0.12, 0.5694, 0.1837], ["Hf", 0.2597, 0.0369, 0.3886], ["O", 0.3863, 0.2346, 0.8831], ["Hf", 0.1431, 0.165, 0.6264], ["O", 0.2764, 0.5677, 0.386], ["O", 0.7627, 0.6636, 0.7257], ["O", 0.7739, 0.824, 0.2759], ["Hf", 0.2914, 0.4852, 0.1986], ["O", 0.0917, 0.2129, 0.0146], ["O", 0.6692, 0.6148, 0.2748], ["Hf", 0.4659, 0.0237, 0.5811], ["O", 0.1989, 0.8461, 0.311], ["O", 0.464, 0.4267, 0.5993], ["O", 0.2717, 0.0321, 0.0251], ["O", 0.6655, 0.6962, 0.5097], ["O", 0.969, 0.1114, 0.6798], ["O", 0.7356, 0.996, 0.049], ["O", 0.3551, 0.9127, 0.4798], ["Hf", 0.0621, 0.4208, 0.7419], ["O", 0.0605, 0.5355, 0.8926], ["O", 0.6276, 0.3225, 0.0251], ["Hf", 0.7933, 0.0873, 0.6229], ["O", 0.7047, 0.4583, 0.5218], ["O", 0.4966, 0.9112, 0.7111], ["O", 0.9717, 0.5427, 0.6516], ["La", 0.0154, 0.8516, 0.5981], ["O", 0.9521, 0.2571, 0.3747], ["O", 0.9435, 0.9935, 0.9088], ["Hf", 0.4337, 0.3578, 0.9933], ["O", 0.1835, 0.7467, 0.5577]]}, "run_times": ["r²SCAN and HSE06 on the channel's crystal in our DFT code (8 atoms): 8 s on 16 vCPUs (Intel Xeon).", "melt, quench and vibrations of the glass with PET-MAD, 6 runs (106 atoms): 1,339 to 1,938 s each on 4 vCPUs (AMD EPYC).", "r²SCAN relaxation of the glass in our DFT code, 6 runs (106 atoms): 173 to 441 s each on 16 vCPUs (AMD EPYC, Intel Xeon).", "levels of the glass in our DFT code, once with HSE06 and twice with dielectric-dependent PBE0, 6 runs (106 atoms): 516 to 2,639 s each on 16 vCPUs (AMD EPYC, Intel Xeon).", "melt and quench of the insulator on the channel with PET-MAD, 10 runs (286 atoms): 1,060 to 1,628 s each on 16 vCPUs (AMD EPYC, Intel Xeon).", "r²SCAN relaxation of the stack in our DFT code, 10 runs (382 atoms): 290 to 804 s each on 16 vCPUs (AMD EPYC, Intel Xeon)."]}